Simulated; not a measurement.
{"formula": "AgSeO4", "space_group": "P-1", "property": "relaxed structure and formation energy", "method": {"name": "r²SCAN", "program": "dft", "known_error": "On oxides and halides in our tests, it missed measured formation enthalpies by 0.07 eV per atom and volumes by 1% on average. Its competing phases and elements may have used any of our builds. Put on one zero, their energies agreed within 0.13 meV per atom in nine of ten, but about one magnetic run in fifty ended in another state."}, "notes": ["The hull is built from a list of measured and predicted phases of these elements, in the same method. Most of those were relaxed by a learned potential and then loosely by DFT, which in a few left the potential's cell as it was.", "In our tests the cohesive energies of 22 transition metals missed by 0.4 eV per atom on average, and a compound carries its elements' errors in proportion.", "A label such as Ag1 counts that element's sites, in the structure's order.", "The formation energy is relative to fcc Ag, trigonal Se and O₂ molecules.", "Its gap is called direct or indirect in the zone of the magnetic cell, which is twice as large as the crystal's primitive cell and folds its bands.", "r²SCAN can choose the wrong magnetic order, or give one to a crystal that really has none."], "caution": "Some of these results are doubtful; see the notes after them.", "structure": {"cell": {"a": 4.879, "b": 4.984, "c": 8.194, "alpha": 74.89, "beta": 84.92, "gamma": 72.32}, "sites": [["Ag", "1a", 0, 0, 0], ["Ag", "1f", 0.5, 0, 0.5], ["Se", "2i", 0.0767, 0.6049, 0.7375], ["O", "2i", 0.1058, 0.2561, 0.7619], ["O", "2i", 0.2216, 0.6353, 0.9046], ["O", "2i", 0.2624, 0.1909, 0.2704], ["O", "2i", 0.2524, 0.6929, 0.5603]], "relaxed_in": "r²SCAN", "before_relaxation": {"source": "a calculated one from the Open Quantum Materials Database", "space_group": "P-1", "cell": {"a": 4.771, "b": 4.967, "c": 8.273, "alpha": 75.52, "beta": 86.5, "gamma": 71.45}, "sites": [["Ag", "1a", 0, 0, 0], ["Ag", "1f", 0.5, 0, 0.5], ["Se", "2i", 0.0833, 0.6056, 0.7439], ["O", "2i", 0.1045, 0.253, 0.7665], ["O", "2i", 0.2438, 0.6263, 0.9145], ["O", "2i", 0.2649, 0.1654, 0.2639], ["O", "2i", 0.2648, 0.6783, 0.5675]]}}, "values": {"formation_energy_eV_per_atom": -0.467, "energy_above_hull_meV_per_atom": 28, "cohesive_energy_eV_per_atom": 3.26, "band_gap_eV": 0.7, "gap_is_direct": false, "least_direct_gap_eV": 0.73, "density_g_per_cm3": 4.54, "volume_Å3_per_atom": 15.27, "magnetic_order": "antiferromagnetic", "kind_of_order_is_decided_in_this_method": true, "net_moment_μB_per_formula_unit": 0.0, "dimensions_of_bonding": 3, "is_polar": false, "nearest_neighbours_Å": {"Se–O": 1.65, "Ag–O": 2.12}, "neighbours": {"Ag1 and Ag2": "4 O at 2.12 to 2.16 Å [AgO₄ square, angles 86 to 94°]", "Se": "4 O (1 at 1.65 and 3 at 1.66 Å) [SeO₄ tetrahedron, angles 105 to 113°]", "O1, O2, O3 and O4": "1 Se at 1.65 to 1.66 Å and 1 Ag at 2.12 to 2.16 Å (Se–O–Ag 116 to 127°)"}, "lowest_mixture_of_other_formulas": [{"formula": "Ag2SeO4", "space_group": "Fddd", "share_of_atoms": 0.583, "formation_energy_eV_per_atom": -0.54, "structure_is_from": "the Materials Project"}, {"formula": "SeO2", "space_group": "P4_2/mbc", "share_of_atoms": 0.25, "formation_energy_eV_per_atom": -0.705, "structure_is_from": "the Materials Project"}, {"formula": "O2", "space_group": "C2/m", "share_of_atoms": 0.167, "formation_energy_eV_per_atom": -0.028, "structure_is_from": "the Materials Project"}], "energy_above_that_mixture_meV_per_atom": 28}, "notes_on_the_results": {"notes": ["DFT reaches this structure both by itself and after a learned potential has taken the relaxation's first steps. No distortion of lower symmetry was looked for, except any that an order of spins or orbitals brings, so the crystal may be unstable against one.", "Through its 4 O, each Ag shares corners with 4 Se. Through its 4 O, Se shares corners with 4 Ag.", "Another structure of this formula, one built by analogy with a form of CuSeO₄, in space group Pnma, lies 8 meV per atom below the crystal. That structure has a formation energy of −0.475 eV per atom and 15.1 Å³ per atom, and is listed with 24 atoms in its primitive cell. On its own mesh of k-points, that structure's gap is 0.6 eV in r²SCAN (a full calculation may find another magnetic order, and a gap that differs by about 1 eV).", "Without a U, the gap in r²SCAN of a compound with moments on an open d shell can be several times too narrow."]}, "run_times": {"relaxation_and_ground_state": ["The learned potential PET-MAD, first guess at the structure, which DFT may not use (12 atoms): 14 s on 4 vCPUs (AMD EPYC).", "r²SCAN single point, 3 runs (12 atoms): from 9 s (75 k-points, light settings) to 19 s (60 k-points, spin-polarised) on 4 vCPUs (AMD EPYC), summing to 42 s.", "r²SCAN single point, 34 runs (spin-polarised): from 7 s (12 atoms, 75 k-points, light settings) to 30 s (24 atoms, 128 k-points) on 16 vCPUs (AMD EPYC), summing to 7.0 min.", "r²SCAN relaxation, 9 runs (spin-polarised): from 11 s (12 atoms, 60 k-points, 2 steps) to 52 s (24 atoms, 54 k-points, 10 steps) on 16 vCPUs (AMD EPYC), summing to 4.0 min.", "r²SCAN single point with band energies, 2 runs (24 atoms, 112 k-points, spin-polarised): 34 s (bands at 75 k-points) and 59 s (bands at 216 k-points) on 16 vCPUs (AMD EPYC).", "Together these used 3.4 vCPU-hours."]}}